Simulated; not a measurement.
{"formula": "LiF", "space_group": "Fm-3m", "property": "orbital make-up of the electronic states", "method": {"name": "r²SCAN, with Löwdin's projections of the states", "program": "our DFT code", "known_error": "In our tests on 61 crystals, our DFT code and VASP agreed within 0.05 eV on a centre and 1 point on a share nine times in ten, but another choice of orbitals often changes a share by 10 to 60% of itself, and typically moves a centre by 0.1 eV, or by 0.3 for an early metal's d and 0.7 for a metal's p."}, "notes": ["Our DFT code projects the states on free atoms' orbitals, made orthogonal by Löwdin's method, and our own script averages over energy, so counts and shares are approximate.", "A shell's centre is the mean energy of the middle 80% of its filled states, over all its element's atoms, and its marks are the means around their 10% and 90% points. Its count includes its share of the bonds, so a formally empty shell has one too.", "What a shell has below the lowest energy that is counted, as in the 2s bands of N, O and F, is left out, so its count can be short.", "Energies are from the valence-band top, and states are counted down to −12 eV. A shell may have gaps between its marks, so its centre is a mean and needn't be a level. Weight in a distant band can pull a mark far out, and the centre too.", "The shares of the highest filled and the lowest empty state are means over any states that are degenerate with them. Those within 0.3 eV can differ, since a flatter band nearby can outweigh that state.", "The remaining notes are on the crystal's structure and ground state.", "The gap of a halide in r²SCAN is typically 25 to 35% too narrow, by our tests."], "caution": "Some of these results are doubtful; see the notes after them.", "values": {"filled_shells": {"F 2p": {"electrons_per_atom": 5.8, "centre_eV": -1.16, "lower_mark_eV": -2.4, "upper_mark_eV": -0.3}}, "shares_within_0.3_eV_of_the_valence_band_top_percent": {"F 2p": 99, "the rest": 1}, "shares_within_0.3_eV_of_the_conduction_band_bottom_percent": {"F 2p": 1, "the rest": 99}, "shares_of_the_highest_filled_state_percent": {"F 2p": 100}, "shares_of_the_lowest_empty_state_percent": {"the rest": 100}}, "structure": {"cell": {"a": 3.99}, "sites": [["Li", "4a", 0, 0, 0], ["F", "4b", 0.5, 0.5, 0.5]], "relaxed_in": "r²SCAN", "starting_structure": "a measured one from the Crystallography Open Database"}, "ground_state": {"method": "r²SCAN", "program": "our DFT code", "energy_above_hull_meV_per_atom": 0, "magnetic_order": "none"}, "notes_on_the_results": {"notes": ["The rest of the states lies in shells that aren't named, such as most elements' outer s, or in no orbital, as between the atoms. At the conduction-band bottom it is so large that the named shells are a poor description. Most metals' empty p shells aren't projected on, so their neighbours' counts and shares take in part of that weight.", "The remaining notes are on the crystal's structure and ground state.", "Learned potentials relaxed some other structures of this formula and put them higher, and DFT didn't calculate them, so one may still be lower."]}, "run_times": {"this_property": ["Our DFT code, r²SCAN single point with density of states (2 atoms, 11×11×11 k-mesh, 24×24×24 k-mesh for the density of states): 3 s on 4 vCPUs (AMD EPYC)."]}}